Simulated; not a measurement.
{"formula": "YZnGe2", "space_group": "I4/mmm", "property": "electric field gradients and quadrupole couplings", "method": {"name": "r²SCAN", "program": "dft", "known_error": "In our tests on 74 crystals, 83 quadrupole couplings of various elements lay typically 10% from the measured ones, and within 25% four times in five, though small ones can be far off."}, "notes": ["The gradients are for atoms at rest. Vzz is the tensor's principal value of largest size. A coupling is the size of eQVzz/h, for the isotope's tabulated quadrupole moment Q (Stone, IAEA, INDC(NDS)-0833, 2021). A site's number counts its element's sites in the structure's order."], "caution": "Some of these results are doubtful; see the notes after them.", "structure": {"cell": {"a": 4.001, "c": 19.434}, "sites": [["Y", "4e", 0, 0, 0.1162], ["Zn", "4d", 0, 0.5, 0.25], ["Ge", "4c", 0, 0.5, 0], ["Ge", "4e", 0, 0, 0.335]], "relaxed_in": "r²SCAN", "starting_structure": "a calculated one from the Alexandria database"}, "values": {"sites": {"Y": {"Vzz_1e21_V_per_m2": 3.57, "asymmetry": 0.0}, "Zn": {"Vzz_1e21_V_per_m2": -0.32, "asymmetry": 0.0, "Vzz_axis": "along c", "isotope": "67Zn", "quadrupole_coupling_size_MHz": 0.954, "highest_NQR_line_MHz": 0.286}, "Ge1": {"Vzz_1e21_V_per_m2": -16.7, "asymmetry": 0.74, "isotope": "73Ge", "quadrupole_coupling_size_MHz": 79.2, "highest_NQR_line_MHz": 12.6}, "Ge2": {"Vzz_1e21_V_per_m2": 8.88, "asymmetry": 0.0, "isotope": "73Ge", "quadrupole_coupling_size_MHz": 42.1, "highest_NQR_line_MHz": 7.01}}}, "ground_state": {"method": "r²SCAN", "program": "dft", "energy_above_hull_meV_per_atom": 74, "magnetic_order": "none"}, "notes_on_the_results": {"notes": ["At Y, Ge1 and Ge2, a coarser mesh of k-points may change the gradient by up to a quarter, or by 0.04 × 10²¹ V/m² where it is small.", "The remaining notes are on the crystal's structure and ground state.", "Another structure of this formula, one built by analogy in space group P4/nmm, lies 6 meV per atom below the crystal."]}, "run_times": {"this_property": ["r²SCAN single point with electric field gradients (8 atoms, 2,700 k-points): 13 s on 16 vCPUs (AMD EPYC).", "r²SCAN single point with electric field gradients (8 atoms, 1,600 k-points): 27 s on 4 vCPUs (AMD EPYC).", "Together these used 5.3 vCPU-minutes."]}}